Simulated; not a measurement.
{"formula": "C14H18Cl2N2O2Pd", "space_group": "P2_1/c", "property": "spin–orbit splittings at the band edges", "method": {"name": "r²SCAN with spin–orbit coupling", "program": "dft", "known_error": "In our tests on 11 semiconductors with no atom heavier than tellurium, r²SCAN's split-off energies were typically 5% under the measured ones (in Carrier and Wei, arXiv:cond-mat/0403409), while its gaps are usually too narrow, and its spin splittings have had only one test against measurement (Sakano et al., arXiv:1205.3005)."}, "notes": ["The bands, and so the gap, were made self-consistent with spin–orbit coupling, with no atom moved.", "The crystal has an inversion, which with time reversal keeps every level twofold, so no band's spins are split.", "Coordinates of k are in the reciprocal axes of the conventional cell.", "The remaining notes are on the crystal's structure and ground state.", "In a crystal of molecules, the gap in r²SCAN+rVV10 was typically 35 to 45% narrower than by G₀W₀ in our tests."], "values": {"r²SCAN_gap_without_the_coupling_eV": 2.25, "r²SCAN_gap_with_the_coupling_eV": 2.23, "valence_top_at": "zone-boundary point k = (0, 0.5, 0.5)", "conduction_bottom_at": "zone-boundary point k = (0, 0.5, 0.5)", "valence_spin_splitting_meV": 0, "valence_spin_splitting_coefficient_α_eV_Å": 0, "conduction_spin_splitting_meV": 0, "conduction_spin_splitting_coefficient_α_eV_Å": 0}, "structure": {"cell": {"a": 4.744, "b": 5.906, "c": 27.047, "beta": 94.05}, "sites": [["N", "4e", 0.1239, 0.2104, 0.9449], ["H", "4e", -0.009, 0.0256, 0.2511], ["H", "4e", 0.0159, 0.5196, 0.8164], ["H", "4e", 0.0168, 0.0946, 0.1253], ["H", "4e", 0.18, 0.1352, 0.46], ["H", "4e", 0.2173, 0.0637, 0.5713], ["H", "4e", 0.2688, 0.6448, 0.7783], ["H", "4e", 0.3027, 0.1365, 0.9336], ["H", "4e", 0.3875, 0.049, 0.1944], ["H", "4e", 0.4158, 0.6098, 0.8614], ["Pd", "2a", 0, 0, 0], ["C", "4e", 0.0883, 0.7352, 0.5949], ["C", "4e", 0.1358, 0.0036, 0.2837], ["C", "4e", 0.1393, 0.5605, 0.6292], ["C", "4e", 0.2518, 0.5698, 0.0986], ["C", "4e", 0.3467, 0.5848, 0.6674], ["C", "4e", 0.4604, 0.5441, 0.137], ["C", "4e", 0.4947, 0.2157, 0.3279], ["O", "4e", 0.3039, 0.2035, 0.2881], ["Cl", "4e", 0.3101, 0.7339, 0.9725]], "relaxed_in": "r²SCAN+rVV10", "starting_structure": "a measured one from the Crystallography Open Database"}, "ground_state": {"method": "r²SCAN+rVV10", "program": "dft", "energy_above_hull_meV_per_atom": 201, "magnetic_order": "none"}, "notes_on_the_results": {"notes": ["Without the coupling, neither edge is a threefold level that lies clear of the other bands, so no split-off energy is given."]}, "run_times": {"this_property": ["r²SCAN single point, 2 runs (78 atoms): 26 s (18 k-points) and 30 s (56 k-points) on 16 vCPUs (Intel Xeon).", "r²SCAN single point with band energies, 3 runs (78 atoms, 18 k-points): from 24 s (bands at 9 k-points) to 51 s (bands at 48 k-points) on 16 vCPUs (Intel Xeon), summing to 1.8 min.", "r²SCAN+SOC single point with band energies (78 atoms, 18 k-points, with a search for the band edges over many further k-points): 43 s on 16 vCPUs (Intel Xeon).", "Together these used 56 vCPU-minutes."]}}